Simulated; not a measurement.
{"formula": "KBiCd2F8", "space_group": "Pmmm", "property": "refractive index and optical absorption", "method": {"name": "r²SCAN with spin–orbit coupling, by independent particles, with the shift that would give HSE06's gap without the coupling, and without excitons, local fields or phonons", "program": "dft", "known_error": "In our tests it missed 15 measured gaps of compounds of Tl, Pb or Bi by 0.4 eV on average, mostly too low, and eight refractive indices were 4% too high."}, "notes": ["Each transition is smeared by 0.1 eV, which limits how well an onset is placed.", "The remaining notes are on the crystal's structure and ground state.", "Without spin–orbit coupling, the gap in r²SCAN of a compound of Pb, Bi or Po can be far wider than the real one, as it is in PbTe and Bi₂Te₃.", "With spin–orbit coupling a gap in r²SCAN is usually too narrow, so it needn't be nearer the real one than the gap without."], "values": {"refractive_index_at_long_wavelengths": 1.65, "electronic_permittivity": 2.72, "refractive_index_at_589_nm": 1.67, "refractive_index_at_589_nm_by_polarisation": {"along a": 1.66, "along b": 1.68, "along c": 1.68}, "birefringence_at_long_wavelengths": 0.022, "birefringence_at_589_nm": 0.024, "abbe_number": 40, "onset_of_direct_absorption_at_1_per_μm_eV": 5.57, "onset_above_band_gap_eV": 0.3, "onset_of_direct_absorption_at_10_per_μm_eV": 5.74, "direct_absorption_at_589_nm_per_μm": 0, "efficiency_of_an_ideal_solar_cell_0.5_μm_thick_by_direct_absorption_percent": 0.0}, "structure": {"cell": {"a": 3.977, "b": 5.659, "c": 7.794}, "sites": [["K", "1a", 0, 0, 0], ["Bi", "1c", 0, 0, 0.5], ["Cd", "2t", 0.5, 0.5, 0.2357], ["F", "2o", 0.5, 0.2756, 0], ["F", "2p", 0.5, 0.2433, 0.5], ["F", "4u", 0, 0.2681, 0.2749]], "relaxed_in": "r²SCAN", "starting_structure": "a calculated one from the Alexandria database"}, "ground_state": {"method": "r²SCAN", "program": "dft", "energy_above_hull_meV_per_atom": 60, "magnetic_order": "none"}, "notes_on_the_results": {"notes": ["Every transition is moved up by 1.06 eV, which without the coupling would make the least direct gap 5.86 eV, as in HSE06. The coupling narrows r²SCAN's least direct gap by 0.29 eV, to 4.51 eV, which the shift makes 5.57 eV. It narrows r²SCAN's band gap by 0.30 eV, and the same change turns the 5.56 eV in HSE06 into 5.27 eV.", "Some polarisation reaches 1 per μm at 5.57 eV, and at 5.67 eV all of them do, a spread of 0.11 eV. By axis, it is first reached at 5.67 eV along a, 5.57 eV along b and 5.60 eV along c.", "Up to 13 eV, the mean ε₂, smoothed by 0.1 eV, has peaks of 3.5 at 6.0 eV, 2.5 at 8.0 eV, 2.3 at 9.2 eV and 1.7 at 11.5 eV.", "Without the coupling, by the same functional and shift, absorption would reach 1 per μm at 5.86 eV, which is 0.30 eV above its band gap of 5.56 eV; the spread between polarisations would be 0.38 eV; the index at 589 nm would be 1.65; the Abbe number would be 47.3; a film's efficiency would be 0.0%."]}, "run_times": {"this_property": ["r²SCAN single point (12 atoms, 48 k-points): 8 s on 4 vCPUs (Intel Xeon).", "HSE06 single point (12 atoms, 32 k-points): 17 s on 16 vCPUs (Intel Xeon).", "r²SCAN+SOC single point with band energies (12 atoms, 48 k-points, with a search for the band edges over many further k-points): 10 s on 16 vCPUs (Intel Xeon).", "r²SCAN+SOC single point with independent-particle optics (12 atoms, 108 k-points, 6,912-point k-mesh for the optics, 196 bands): 18 min on 16 vCPUs (Intel Xeon).", "r²SCAN single point with independent-particle optics (12 atoms, 108 k-points, 6,912-point k-mesh for the optics, 98 bands): 2.1 min on 16 vCPUs (Intel Xeon).", "r²SCAN single point with independent-particle optics (12 atoms, 96 k-points, 48-point k-mesh for the optics, 98 bands, k·p interpolation between the k-points): 81 s on 4 vCPUs (Intel Xeon).", "Together these used 5.6 vCPU-hours."]}}